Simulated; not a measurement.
{"property": "core-level binding energies and their shifts (XPS)", "surface": "Mo(110), with half a layer of O in threefold hollows (2×1)", "species": "HBr (hydrogen bromide), after a reaction on the surface. It is split into Br (bonded to the surface's Mo) and H (bonded to the surface's Mo). Within the adsorbate 1 Br–H bond opened.", "structure_from": "r²SCAN+rVV10 in our DFT code relaxed it, after a search with a learned potential. That search was for the whole adsorbate and met this product on the way, so other products may lie lower, and the barrier to it wasn't calculated. In that functional it lies at -2.29 eV from the clean slab and the free adsorbate.", "series": ["Core levels of the products of the adsorption of the hydrides of Ge, As, Se and Br on Mo(110), with half a layer of O in threefold hollows (2×1), changing the element", "Core levels of the products of the adsorption of the hydrogen halides on Mo(110), with half a layer of O in threefold hollows (2×1), changing the halogen", "Core levels of the products of the adsorption of HBr on metals with adsorbed O, changing the metal, with its usual cover of O", "Core levels of the products of the adsorption of HBr on the metals, nitrides and oxides that meet in selective deposition, changing the surface"], "slab": "The slab was cut from the bulk crystal, with 4 atomic layers. The lowest 2 are held at the bulk's places. Here its cell has 64 Mo, 8 O, Br and H in all, on 1.12 nm², which makes 0.89 of the added species per nm². The pattern of O is borrowed from W(110).", "definition": "A binding energy is the energy that takes one electron out of that atom's core shell, with the other electrons relaxed and the nuclei held, as in the main line of an X-ray photoelectron spectrum (XPS). It counts from the Fermi level. For a shift from a gas, the clean face's work function is added. A shift is this line less the other, so that a positive one is a higher binding energy. Its initial-state part is the change in the depth of the shell's Kohn–Sham level without a hole, and its final-state part is the rest, which is negative where the hole is better screened. Satellites, multiplets and vibrations are left out.", "method": "Plane-wave PAW DFT in VASP 6.6.1, in r²SCAN, RPBE and PBEsol, all on that one structure, with a cutoff of 450 eV, real-space projectors, Gaussian smearing of 0.15 eV, a Γ-centred 3×3 mesh, and the Coulomb kernel cut off across the vacuum. The PAW files are Mo_sv, O, Br_GW and H. Each energy is the difference of two self-consistent total energies, with and without the hole (ΔSCF). The hole is spherical and has no spin, and the rest of the core is frozen. The runs have no spin. The electron goes to the Fermi level. Our own classical correction, for a charge and its mirror image with the calculated dipole, takes out the repulsion of the hole's periodic images. Charges are Bader's, from critic2, and count the hole's own. They're only a rough guide to a shift, since a hole makes its atom's basin swell, and the border between two atoms of one element moves easily. So a species' gain of Bader electrons overstates what the hole draws from the slab, most of all where its atom is bonded to the surface. A bond here is a distance within about 0.4 Å of the sum of two covalent radii.", "scale": "The calculation gives only differences, so each functional is made to match one measured line of each element, which no shift depends on: Br 3d5/2 at 77.36 eV in HBr gas (as given by Beach, 1985); Mo 3d5/2 at 227.9 eV from the Fermi level in molybdenum (as given by the X-Ray Data Booklet).", "known_errors": "Our lab check was on faces of metals, clean and with atoms or small molecules. r²SCAN missed 19 measured shifts of the substrate's own top atoms by 0.07 eV on average, or 20% of their mean size (RPBE by 0.06 eV and PBEsol by 0.06 eV), and by 0.1 at most, and had the right sign in 15 of the 15 of 0.2 eV or more. It missed 34 binding energies by 0.20 eV on average, or 0.05% (RPBE by 0.26 eV and PBEsol by 0.27 eV), and by 0.7 at most. In a change of those from one species or surface to another it missed by 0.29 eV, or 23% of the changes' mean size. That met our own marks. On the molecules by which we chose the PAW files, r²SCAN's shifts differed on average from those of all-electron PySCF, whose whole core relaxes, by 0.08 eV for Br (3%; 4 molecules; 0.01 eV in the final-state part alone) and 0.17 eV for Mo (3%; 4 molecules; 0.04 eV in the final-state part alone). In tests on Al, Cu or Ru, a line moved by 0.02 eV on average and 0.07 at most with the holes twice as far apart, at the same coverage (6 holes, in PBEsol); by 0.01 eV on average and 0.02 at most with a finer k-mesh (6 holes, in PBEsol); by 0.04 eV on average and 0.14 at most with a cutoff of 600 eV and exact projectors (6 holes, in r²SCAN). At the top of a tall species the holes' distance moved one by 0.11 eV. No thicker slab of a metal was tested. No shift of a surface species from a free molecule was checked against measurements, and such a one also has the error of the face's vacuum level. The lines are for this coverage, and include the field of the species in the other cells. In three PBEsol tests outside metals, a quarter of the coverage moved a line by 0.14 to 0.37 eV, or 14 to 27% of the species' change to the vacuum level. A line also depends on its structure: bonds 0.02 Å shorter moved one molecule's Hf 4f by 0.22 eV.", "not_calculated": "The lines of 1 further sort of atom in or beside the species.", "substrate": {"about": "Its own lines are of a hole in a supercell of 64 atoms of the bulk crystal, at the slab's calculated lattice. The scales' crystals have lattices of their own, so even a pure metal's line can differ a little from the one that sets its scale.", "binding_energy_eV": {"Mo 3d5/2": {"r²SCAN": 227.9, "RPBE": 227.9, "PBEsol": 227.9}}, "clean_face's_work_function_eV": {"r²SCAN": 5.09, "RPBE": 4.9, "PBEsol": 5.16}, "work_function_with_the_species_in_r²SCAN_eV": 5.14}, "lines": [{"line": "Br 3d5/2", "atom": "Br1", "which_is": "Br, bonded to 3 Mo of the surface", "atoms_like_it_with_itself": 1, "bond_lengths_ang": {"surface Mo": [2.64, 2.73, 2.74]}, "height_over_the_clean_face's_outermost_heavy_atom_ang": 1.0, "binding_energy_eV": {"r²SCAN": 69.12, "RPBE": 69.23, "PBEsol": 69.24}, "shifts": [{"from": "free HBr's Br bonded to H", "eV": {"r²SCAN": -3.15, "RPBE": -3.23, "PBEsol": -2.97}, "initial-state_part_in_r²SCAN_eV": 0.78, "final-state_part_in_r²SCAN_eV": -3.93}], "in_r²SCAN": {"bader_charge_without_and_with_the_hole_e": [-0.43, 0.03], "species'_gain_of_bader_electrons_with_the_hole": 0.54, "correction_for_the_hole's_images_already_included_eV": -0.01}}, {"line": "Mo 3d5/2", "atom": "Mo2", "which_is": "surface Mo bonded to H, O and 10 Mo, and to Br of the species", "atoms_like_it_with_itself": 1, "bond_lengths_ang": {"H": [2.08], "O": [2.09], "Mo": "2.67 to 3.20", "species Br": [2.64]}, "height_over_the_clean_face's_outermost_heavy_atom_ang": -1.1, "binding_energy_eV": {"r²SCAN": 228.25, "RPBE": 228.2, "PBEsol": 228.2}, "shifts": [{"from": "the substrate's own line", "eV": {"r²SCAN": 0.36, "RPBE": 0.31, "PBEsol": 0.3}, "initial-state_part_in_r²SCAN_eV": 0.51, "final-state_part_in_r²SCAN_eV": -0.15}], "in_r²SCAN": {"bader_charge_without_and_with_the_hole_e": [0.6, 0.15], "correction_for_the_hole's_images_already_included_eV": 0.0}}, {"line": "Mo 3d5/2", "atom": "Mo3", "which_is": "surface Mo bonded to 2 O, H and 10 Mo", "atoms_like_it_with_itself": 1, "bond_lengths_ang": {"O": [2.03, 2.06], "H": [2.03], "Mo": "2.66 to 3.17"}, "height_over_the_clean_face's_outermost_heavy_atom_ang": -1.1, "binding_energy_eV": {"r²SCAN": 228.34, "RPBE": 228.28, "PBEsol": 228.27}, "shifts": [{"from": "the substrate's own line", "eV": {"r²SCAN": 0.44, "RPBE": 0.39, "PBEsol": 0.37}, "initial-state_part_in_r²SCAN_eV": 0.54, "final-state_part_in_r²SCAN_eV": -0.1}], "in_r²SCAN": {"bader_charge_without_and_with_the_hole_e": [0.74, 0.27], "correction_for_the_hole's_images_already_included_eV": 0.0}}, {"line": "Mo 3d5/2", "atom": "Mo4", "which_is": "surface Mo bonded to 2 O and 10 Mo, and to Br of the species", "atoms_like_it_with_itself": 1, "bond_lengths_ang": {"O": [2.06, 2.08], "Mo": "2.67 to 3.17", "species Br": [2.73]}, "height_over_the_clean_face's_outermost_heavy_atom_ang": -1.1, "binding_energy_eV": {"r²SCAN": 228.33, "RPBE": 228.28, "PBEsol": 228.28}, "shifts": [{"from": "the substrate's own line", "eV": {"r²SCAN": 0.43, "RPBE": 0.38, "PBEsol": 0.39}, "initial-state_part_in_r²SCAN_eV": 0.55, "final-state_part_in_r²SCAN_eV": -0.12}], "in_r²SCAN": {"bader_charge_without_and_with_the_hole_e": [0.71, 0.24], "correction_for_the_hole's_images_already_included_eV": 0.0}}, {"line": "Mo 3d5/2", "atom": "Mo5", "which_is": "surface Mo bonded to O and 10 Mo, and to Br of the species", "atoms_like_it_with_itself": 1, "bond_lengths_ang": {"O": [2.07], "Mo": "2.61 to 3.21", "species Br": [2.74]}, "height_over_the_clean_face's_outermost_heavy_atom_ang": -1.1, "binding_energy_eV": {"r²SCAN": 228.1, "RPBE": 228.05, "PBEsol": 228.05}, "shifts": [{"from": "the substrate's own line", "eV": {"r²SCAN": 0.2, "RPBE": 0.15, "PBEsol": 0.16}, "initial-state_part_in_r²SCAN_eV": 0.34, "final-state_part_in_r²SCAN_eV": -0.14}], "in_r²SCAN": {"bader_charge_without_and_with_the_hole_e": [0.46, 0.01], "correction_for_the_hole's_images_already_included_eV": 0.0}}], "agreement_of_the_functionals": {"shifts_whose_sign_they_agree_on": 5, "shifts_whose_sign_they_disagree_on": 0, "their_mean_span": "0.10 eV, or 11% of the shifts' mean size"}, "clean_face's_top_atoms'_binding_energies_in_r²SCAN_eV": ["Mo bonded to 2 O and 10 Mo, 1.1 Å deep: 228.29", "Mo bonded to O and 10 Mo, 1.2 Å deep: 228.05", "Mo bonded to 14 Mo, 3.4 Å deep: 228.01"], "structure": {"about": "In Å, with z along the outward normal. The atoms with lines are numbered, and the rest of the species and the slab's nearest atoms follow.", "cell_ang": [[10.891, 0.0, 0.0], [-3.63, 10.268, 0.0], [0.0, 0.0, 19.0]], "atoms": ["Br1 0.00 0.00 0.00", "Mo2 1.27 -0.92 -2.13", "Mo3 -0.49 -3.56 -2.15", "Mo4 -1.41 -0.97 -2.12", "Mo5 0.30 1.66 -2.16", "O -1.91 -2.65 -1.01", "H 0.96 -2.66 -1.04", "O -2.89 -0.03 -1.06", "O -0.99 -5.21 -1.03", "O 1.80 2.53 -1.03", "O 2.80 -0.06 -1.01", "Mo -2.31 1.59 -2.17", "Mo 2.17 -3.48 -2.18", "Mo -0.58 4.22 -2.21", "Mo -1.38 -4.83 -4.37", "Mo 2.24 0.32 -4.34", "Mo -0.48 0.31 -4.39", "Mo 0.45 -6.12 -2.15", "Mo 1.34 2.89 -4.37", "Mo -2.30 -2.26 -4.39", "Mo 0.42 -2.24 -4.39", "Mo -3.29 -3.44 -2.24", "Mo -4.22 -0.91 -2.25", "Mo 4.10 -1.02 -2.18", "Mo 3.18 1.55 -2.17", "Mo -1.39 2.88 -4.41", "Mo -2.39 -6.01 -2.23", "O 3.63 -2.65 -1.03", "Mo -3.19 0.31 -4.37"]}, "run_times": ["the ground state of a slab in VASP, in PBEsol and then RPBE and then r²SCAN (74 atoms): 2,257 s on 16 vCPUs (Intel Xeon).", "a core hole of a slab in VASP, in PBEsol and then RPBE and then r²SCAN, 5 runs (74 atoms): 1,628 to 3,556 s each on 16 vCPUs (AMD EPYC, Intel Xeon)."]}